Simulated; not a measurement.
{"formula": "CaCu2O3", "space_group": "Pmmn", "property": "thermal expansion", "method": {"name": "the quasi-harmonic approximation to first order (Grüneisen's relation), by finite displacements in r²SCAN", "program": "Our DFT code for the forces and stresses, with our own scripts for the phonons and their sums", "known_error": "In our test of r²SCAN on 31 insulators without moments, mostly simple and all bonded in three dimensions, which left out unsettled results, the mean coefficient near 300 K was typically 9% from the measured one, and nine in ten were within 20%."}, "notes": ["Wavevectors q are in the reciprocal axes of the conventional cell.", "The remaining notes are on the crystal's structure and ground state.", "r²SCAN can choose the wrong magnetic order, or give one to a crystal that really has none."], "caution": "The crystal's structure or ground state is in some doubt; see the notes after the results.", "values": {"mean_linear_expansion_at_300_K_1e-6_per_K": null}, "structure": {"origin_choice": 2, "cell": {"a": 4.046, "b": 10.249, "c": 3.524}, "sites": [["Ca", "2a", 0.25, 0.25, 0.1164], ["Cu", "4e", 0.25, 0.5846, 0.377], ["O", "2b", 0.25, 0.75, 0.1526], ["O", "4e", 0.25, 0.0844, 0.5908]], "relaxed_in": "r²SCAN", "starting_structure": "a calculated one from the Materials Project"}, "ground_state": {"method": "r²SCAN", "program": "our DFT code", "energy_above_hull_meV_per_atom": 36, "magnetic_order": "antiferromagnetic"}, "notes_on_the_results": {"notes": ["The expansion isn't settled, since its modes vary so much over the zone that these wavevectors don't stand for them, to judge by the learned potential PET-OMat, on a structure that the potential relaxed and DFT didn't. The numbers that follow may be far off, and aren't counted as results. The phonons are frozen waves at 5 special wavevectors, in supercells of up to 72 atoms, with the crystal pulled and pushed by up to 0.8%. As a check, a set that samples the zone more coarsely (2 special wavevectors, in supercells of up to 48 atoms) gives a mean coefficient of 7.7 × 10⁻⁶/K and a mean Grüneisen parameter of 0.54, both at 300 K. Along an axis the two sets' coefficients differ by up to 2.2 × 10⁻⁶/K. Both sets were chosen from the lattice alone, since none of the learned potentials could guide the choice.", "At 300 K the mean linear coefficient is 8.0 × 10⁻⁶/K: 6.0 along a, 9.8 along b and 8.1 along c. The mean coefficient is 2.6 at 100 K, 6.4 at 200 K, 8.7 at 400 K, 9.1 at 500 K, 9.4 at 700 K, 9.6 at 1000 K and 9.7 at 1300 K, and averages 9.2 from 300 to 1000 K. The modes and the stiffness are kept as at 0 K, so above 300 K a real crystal's coefficient usually rises further than these do.", "At 300 K the coefficient is the mean Grüneisen parameter, 0.56, times the heat capacity, 2.77 J/(K cm³), over three times the bulk modulus, 64.8 GPa by Reuss's bound, all at the volume that zero-point motion gives at 0 K. The first two multiply to the thermal pressure coefficient, by which the pressure rises at fixed volume: 1.55 MPa/K. The full quasi-harmonic approximation, which lets the crystal soften as it swells and here, as a simplification, takes each frequency as a straight line in the strain, gives 8.1 × 10⁻⁶/K, and in insulators tends to overshoot.", "The lowest third of the modes, at 134 cm⁻¹ on average and with 58% of their kinetic energy on Cu, have a Grüneisen parameter of 0.24, and add 1.3 × 10⁻⁶/K to the mean coefficient. For the middle third (279 cm⁻¹, 48% on O) those are 0.94 and 4.7, and for the highest (499 cm⁻¹, 85% on O) 0.53 and 2.0. In the coarser set of wavevectors the parameters differ from these by up to 0.03, and the frequencies by up to 1%. Modes with a negative Grüneisen parameter cancel 10% of what the rest adds. In the coarser set that share is 13%.", "If the cell were held, the thermal pressure would grow by 2.50 along a, 1.97 along b and 1.31 along c, in MPa/K. The compliances that turn that into strain, at the volume of 0 K, are S₁₁ = 8.58, S₂₂ = 31.9, S₃₃ = 26.5, S₁₂ = −11.0, S₁₃ = 4.87 and S₂₃ = −19.6 per TPa.", "Zero-point motion changes the static crystal's volume by +0.70%, and warming to 300 K by a further +0.38%, which makes 12.31 Å³ per atom. That takes the bulk modulus from the static crystal's 65.0 GPa to 64.5. The heat capacity at 300 K is 20.4 J/(K·mol of atoms) at constant volume, and 20.5 at constant pressure.", "The calculated modes' frequencies follow, in cm⁻¹ at the volume of 0 K, with each one's Grüneisen parameter under an even pressure in brackets. At q = (1/6, 0, 1/6), which stands for 22.2% of the zone: 54 (0.30), 62 (−0.06), 76 (−0.82), 96 (0.43), 107 (−0.57), 115 (0.79), 129 (−0.07), 137 (0.17), 163 (0.38), 174 (0.90), 182 (−0.36), 196 (1.15), 217 (0.45), 226 (0.55), 227 (0.26), 233 (0.62), 255 (0.46), 271 (0.49), 280 (1.69), 295 (1.28), 301 (1.05), 305 (1.07), 368 (0.76), 372 (1.33), 392 (0.45), 420 (1.04), 428 (0.68), 435 (0.86), 484 (0.41), 502 (0.58), 511 (0.40), 530 (0.39), 556 (0.31), 585 (0.28), 603 (0.34), 624 (0.34). At q = (1/2, 0, 1/6), which stands for 22.2% of the zone: 97 (−1.31), 99 (−1.09), 116 (0.42), 117 (0.36), 126 (0.05), 126 (0.02), 157 (0.77), 157 (0.74), 168 (0.32), 172 (0.32), 180 (−0.35), 181 (−0.37), 230 (0.89), 233 (0.85), 246 (0.90), 248 (0.95), 270 (1.21), 272 (1.19), 280 (1.66), 282 (1.57), 312 (0.69), 313 (0.70), 322 (1.28), 324 (1.26), 327 (1.24), 328 (1.22), 400 (0.47), 403 (0.44), 461 (0.40), 461 (0.41), 513 (0.34), 514 (0.35), 577 (0.33), 577 (0.32), 2 × 606 (0.32). At q = (1/6, 0, 1/6), which stands for 22.2% of the zone: 54 (0.27), 63 (−0.04), 76 (−0.80), 96 (0.41), 106 (−0.49), 115 (0.77), 129 (−0.06), 137 (0.19), 164 (0.45), 176 (0.88), 180 (−0.43), 195 (1.09), 217 (0.44), 221 (0.50), 228 (0.54), 237 (0.44), 255 (0.47), 272 (0.47), 280 (1.69), 295 (1.36), 301 (1.04), 305 (1.06), 368 (0.75), 372 (1.34), 392 (0.41), 420 (1.04), 426 (0.75), 435 (0.82), 484 (0.41), 502 (0.59), 511 (0.40), 529 (0.39), 555 (0.31), 585 (0.28), 603 (0.34), 624 (0.34). At q = (1/6, 0, 1/2), which stands for 22.2% of the zone: 71 (−1.00), 81 (0.18), 103 (1.10), 110 (1.36), 116 (−0.20), 118 (0.25), 123 (−0.36), 141 (0.80), 168 (0.61), 176 (0.72), 194 (1.65), 199 (−0.11), 217 (0.45), 223 (0.43), 227 (0.31), 233 (0.28), 279 (1.09), 282 (1.87), 288 (0.56), 321 (1.18), 324 (1.36), 339 (1.30), 370 (1.25), 372 (1.37), 402 (0.83), 419 (1.02), 434 (0.50), 440 (0.65), 487 (0.35), 505 (0.55), 507 (0.38), 532 (0.41), 543 (0.30), 556 (0.24), 598 (0.31), 615 (0.33). At q = (1/2, 0, 1/2), which stands for 11.1% of the zone: 100 (0.33), 101 (0.36), 123 (−0.11), 124 (−0.16), 164 (0.82), 166 (0.91), 179 (1.83), 179 (0.67), 180 (1.77), 181 (0.61), 199 (0.28), 203 (0.32), 238 (0.97), 245 (0.90), 271 (1.08), 274 (0.98), 282 (1.80), 283 (1.79), 288 (0.41), 289 (0.36), 314 (1.39), 314 (1.41), 323 (1.29), 323 (1.16), 324 (1.18), 325 (1.26), 409 (0.47), 413 (0.45), 2 × 457 (0.25), 514 (0.35), 516 (0.36), 2 × 555 (0.29), 601 (0.30), 602 (0.31).", "In DFT the crystal has no imaginary mode at the wavevectors that were calculated for these numbers, at the volume that it has at rest. It is stable throughout the zone in the learned potential PET-OMat, on a structure that the potential relaxed and DFT didn't. Left out are defects, melting and other changes of phase, and any anharmonicity beyond the modes' shift with strain. The spins are held in their order of 0 K at every temperature, so the change of volume as that order is lost, as in Invar, is left out too, as is their heat capacity. Heat's excitation of an ion's low-lying d or f levels isn't calculated, so where such levels are unequally filled the axes can be far off.", "A separate calculation of its harmonic spectrum, by frozen waves, found no imaginary mode at its own wavevectors.", "The remaining notes are on the crystal's structure and ground state.", "An estimate puts this formula's other structure higher. It rests on a stored DFT result in VASP's r²SCAN, shifted by a fit to the scale of our DFT code's r²SCAN. Only the shift depends on a structure that a learned potential relaxed.", "Without a U, the gap in r²SCAN of a compound with moments on an open d shell can be several times too narrow."]}, "run_times": {"this_property": ["The learned potential PET-OMat, relaxation, and quasi-harmonic phonons in supercells (12-atom unit cell): 2.5 min on 4 vCPUs (AMD EPYC).", "Our DFT code, r²SCAN single point, 458 runs (spin-polarised): from 10 s (24 atoms, 84 k-points) to 7.1 min (72 atoms, 36 k-points) on 16 vCPUs, summing to 16 h.", "Together these used 263 vCPU-hours."]}}